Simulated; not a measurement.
{"formula": "Cs3Pr2DyS6", "space_group": "C2/m", "property": "Bader charges", "method": {"name": "r²SCAN+rVV10, with Bader's analysis of the density", "program": "our DFT code", "known_error": "In our tests on ten compounds of lanthanides with 4f in the core, our DFT code's charge on the lanthanide was 0.03 to 0.08 e higher than VASP's, and no other element's differed by more."}, "notes": ["A Bader charge is not an oxidation state: in a salt it's usually smaller, and in an alloy it also counts how the atoms share the space.", "Our own script averages the atoms' charges, and gives any maximum of the density on a bond between two like atoms of a non-metal or metalloid to those atoms.", "The remaining notes are on the crystal's structure and ground state.", "Pr and Dy are calculated as trivalent, with their 4f electrons held in the core, so those moments and levels are left out. Their PAW files are pslibrary's, regenerated with an added f projector that was set by agreement with VASP.", "The gap in r²SCAN+rVV10 is usually too narrow, but the 4f levels that are left out, above all Pr's and Tb's, can really lie inside a wide gap, and make the real one narrower still."], "values": {"mean_charges_e": {"Cs": 0.79, "Pr": 1.97, "Dy": 1.97, "S": -1.38}, "mean_basin_volumes_Å3": {"Cs": 36.2, "Pr": 20.1, "Dy": 16.1, "S": 33.4}}, "structure": {"cell": {"a": 7.24, "b": 12.54, "c": 8.405, "beta": 106.68}, "sites": [["Cs", "2a", 0, 0, 0], ["Cs", "4g", 0, 0.3314, 0], ["Pr", "4h", 0, 0.1666, 0.5], ["Dy", "2d", 0, 0.5, 0.5], ["S", "4i", 0.2404, 0, 0.688], ["S", "8j", 0.2236, 0.3388, 0.6872]], "relaxed_in": "r²SCAN+rVV10", "starting_structure": "a calculated one from the Alexandria database"}, "ground_state": {"method": "r²SCAN+rVV10", "program": "our DFT code", "energy_above_hull_meV_per_atom": 7, "magnetic_order_without_4f_moments": "none"}, "run_times": {"this_property": ["Our DFT code, r²SCAN+rVV10 single point with Bader charges (12 atoms, 100 k-points): 13 s on 16 vCPUs (Intel Xeon)."]}}